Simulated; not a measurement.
{"formula": "Mg4Pd2Zn3", "space_group": "P-3m1", "property": "plasma frequency and Fermi velocity", "method": {"name": "r²SCAN", "program": "The DFT code and BoltzTraP2 26.3.1", "known_error": "In our tests on 28 metals, its plasma frequencies missed the measured ones by 13% in the median and were mostly too high, most of all in the magnets Fe and FeSn, at 1.7 and 2.6 times the measured."}, "notes": ["BoltzTraP2 interpolated the bands from 1255 irreducible k-points. The sums over the Fermi surface are at 300 K, without spin–orbit coupling. The plasma frequency is Drude's, unscreened. All electrons are taken to have one mean free path λ, which isn't calculated. Correlations that make electrons heavier are left out."], "values": {"plasma_frequency_eV": 7.08, "rms_fermi_velocity_1e5_m_per_s": 10.7, "resistivity_times_mean_free_path_1e-16_ohm_m2": 10.8, "lowest_plasma_frequency_eV": 6.28, "highest_plasma_frequency_eV": 7.44, "resistivity_times_mean_free_path_along_best_axis_1e-16_ohm_m2": 9.95, "resistivity_times_mean_free_path_along_worst_axis_1e-16_ohm_m2": 13.1}, "structure": {"cell": {"a": 4.464, "c": 8.434}, "sites": [["Mg", "2c", 0, 0, 0.3238], ["Mg", "2d", "1/3", "2/3", 0.1119], ["Pd", "2d", "1/3", "2/3", 0.778], ["Zn", "1a", 0, 0, 0], ["Zn", "2d", "1/3", "2/3", 0.4666]], "relaxed_in": "r²SCAN", "starting_structure": "a calculated one from the Alexandria database"}, "ground_state": {"method": "r²SCAN", "program": "dft", "energy_above_hull_meV_per_atom": 79, "magnetic_order": "none"}, "notes_on_the_results": {"notes": ["The plasma frequency is 7.44 eV in the ab plane and 6.28 along c, with a root mean square of 7.08. On their own k-mesh, these sums have 0.27 states per eV and atom at the Fermi level.", "The resistivity times λ is 9.95 × 10⁻¹⁶ Ω m² in the ab plane and 13.1 along c, with a harmonic mean of 10.8."]}, "run_times": {"this_property": ["r²SCAN single point with band energies (9 atoms, 375 k-points, bands at 69 k-points): 9 s on 4 vCPUs (AMD EPYC).", "r²SCAN single point with band energies, 6 runs (9 atoms, 375 k-points): from 8 s (bands at 192 k-points) to 19 s (bands at 1,255 k-points) on 16 vCPUs, summing to 79 s.", "BoltzTraP2, band interpolation and Boltzmann transport, 4 runs (9 atoms): from 11 s (6 bands, 192 irreducible k-points) to 18 s (6 bands, 1,255 irreducible k-points) on 4 vCPUs (Intel Xeon), summing to 59 s.", "Together these used 26 vCPU-minutes."]}}